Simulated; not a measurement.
{"formula": "LiPaPt2P2", "space_group": "P-3m1", "property": "band gap", "method": {"name": "HSE06, without phonons or spin–orbit coupling, but for the values that name the coupling", "program": "dft", "known_error": "In our tests HSE06 closed several narrow gaps, of up to 0.3 eV, and an optical one of 0.75 eV. A zero can also be false where the real crystal has a lower symmetry."}, "notes": ["The remaining notes are on the crystal's structure and ground state.", "Few compounds of Pa have been made, so a missing competing phase is likelier than usual.", "DFT can miss strong correlation in the 5f bands of protactinium, so the real states at the Fermi level may be quite different."], "values": {"band_gap_eV": 0.0, "band_gap_with_spin_orbit_eV": 0.0}, "structure": {"cell": {"a": 4.106, "c": 6.981}, "sites": [["Li", "1a", 0, 0, 0], ["Pa", "1b", 0, 0, 0.5], ["Pt", "2d", "1/3", "2/3", 0.2233], ["P", "2d", "1/3", "2/3", 0.7575]], "relaxed_in": "r²SCAN", "starting_structure": "a calculated one from the Alexandria database"}, "ground_state": {"method": "r²SCAN", "program": "dft", "energy_above_hull_meV_per_atom": 29, "band_gap_eV": 0.0, "band_gap_with_spin_orbit_eV": 0.0, "magnetic_order": "none"}, "notes_on_the_results": {"notes": ["When HSE06 is made self-consistent with spin–orbit coupling, there is still no gap."]}, "run_times": {"this_property": ["HSE06 single point with band energies (6 atoms, 196 k-points, bands at 4 k-points): 70 s on 16 vCPUs (Intel Xeon).", "r²SCAN+SOC single point with band energies (6 atoms, 320 k-points, with a search for the band edges over many further k-points): 5 s on 16 vCPUs (AMD EPYC).", "HSE06+SOC single point with band energies (6 atoms, 196 k-points, bands at 2 k-points): 3.4 min on 16 vCPUs (Intel Xeon).", "Together these used 74 vCPU-minutes."]}}